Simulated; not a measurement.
{"formula": "Sc2Ir3Si5", "space_group": "Ibam", "property": "electric field gradients and quadrupole couplings", "method": {"name": "r²SCAN", "program": "dft", "known_error": "These runs use's own PAW data, which differ from the ground state's."}, "notes": ["The gradients are for atoms at rest. Vzz is the tensor's principal value of largest size. A coupling is the size of eQVzz/h, for the isotope's tabulated quadrupole moment Q (Stone, IAEA, INDC(NDS)-0833, 2021). A site's number counts its element's sites in the structure's order.", "Spin–orbit coupling is left out, which can move the gradients at and beside Ir. In our tests it moved some heavy elements' by next to nothing, and Bi's in Bi₂Se₃ by over half."], "caution": "Some of these results are doubtful; see the notes after them.", "structure": {"cell": {"a": 9.933, "b": 11.097, "c": 5.707}, "sites": [["Sc", "8j", 0.224, 0.3676, 0], ["Ir", "4a", 0, 0, 0.25], ["Ir", "8j", 0.1176, 0.6395, 0], ["Si", "4b", 0.5, 0, 0.25], ["Si", "8g", 0, 0.2268, 0.25], ["Si", "8j", 0.1566, 0.1043, 0]], "relaxed_in": "r²SCAN", "starting_structure": "a guess, made by putting other elements into another crystal's structure, and relaxing or resizing it with learned potentials"}, "values": {"sites": {"Sc": {"Vzz_1e21_V_per_m2": 2.42, "asymmetry": 0.63, "isotope": "45Sc", "quadrupole_coupling_size_MHz": 12.9, "highest_NQR_line_MHz": 2.64}, "Ir1": {"Vzz_1e21_V_per_m2": 12.2, "asymmetry": 0.71, "Vzz_axis": "along c", "isotope": "191Ir", "quadrupole_coupling_size_MHz": 240, "highest_NQR_line_MHz": 130}, "Ir2": {"Vzz_1e21_V_per_m2": -10.3, "asymmetry": 0.41, "Vzz_axis": "at 50° to its shortest bond (to Si)", "isotope": "191Ir", "quadrupole_coupling_size_MHz": 203, "highest_NQR_line_MHz": 104}, "Si1": {"Vzz_1e21_V_per_m2": 1.87, "asymmetry": 0.06}, "Si2": {"Vzz_1e21_V_per_m2": 3.51, "asymmetry": 0.32}, "Si3": {"Vzz_1e21_V_per_m2": -4.37, "asymmetry": 0.46}}}, "ground_state": {"method": "r²SCAN", "program": "dft", "energy_above_hull_meV_per_atom": 20, "magnetic_order": "none"}, "notes_on_the_results": {"notes": ["By Löwdin's projections in the DFT code, Ir1's d orbitals hold 8.11 electrons, and dxy + dx²−y² − (dxz + dyz)/2 − dz² is +0.09, with z along the axis of Vzz; Ir2's d orbitals hold 8.17 electrons, and dxy + dx²−y² − (dxz + dyz)/2 − dz² is +0.06, with z along the axis of Vzz. These counts move charge from anions to cations, so they compare only between sites with like neighbours, and to about 0.03 electron. A positive imbalance makes Vzz more positive, but uneven p orbitals, which aren't counted, often outweigh it.", "The gradient at Ir1 and Ir2 is less sure than the known error says.", "At Sc, Si1, Si2 and Si3, a coarser mesh of k-points may change the gradient by up to a quarter, or by 0.04 × 10²¹ V/m² where it is small."]}, "run_times": {"this_property": ["r²SCAN single point with electric field gradients (20 atoms, 576 k-points): 2.7 min on 4 vCPUs (Intel Xeon).", "r²SCAN single point with electric field gradients on a coarser k-mesh as a check (20 atoms, 320 k-points): 76 s on 4 vCPUs (Intel Xeon).", "r²SCAN single point (20 atoms, 320 k-points): 18 s on 16 vCPUs (AMD EPYC).", "Together these used 21 vCPU-minutes."]}}